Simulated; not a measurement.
{"step": "SiI2N(C(CH3)(NCH(CH3)2))(CH(CH3)2)* → iPr-amd* + SiI2*", "abbreviations": {"iPr-amd": "N,N'-diisopropylacetamidinate, C8H17N2"}, "face": "CoSi(100)", "about": "Part of a network of reactions for the thermal atomic layer deposition of CoSi on itself. The slab was cut from the crystal at rev-vdW-DF2's lattice (a = 4.419 Å), and is 7.5 Å thick, with its lowest 50% of atoms held and Co and Si outermost. In rev-vdW-DF2 it had the lowest surface energy, by only 1 to 3%, of 29 endings of 6 low-index faces that aren't polar, each in its smallest cell, at chemical potentials midway between those of the film's equilibria with its two neighbouring solids. In rev-vdW-DF2's tests of this slab with Cl, CO and an adatom, a finer k-mesh than the energies' moved an energy of adsorption by up to 0.008 eV (0.5%), a wider cell (where the site was the same) by 0.005 eV (0.3%), and more held layers by 0.01 eV (0.7%), where the percentages are of those energies' mean size. The clean slab has no moment in rev-vdW-DF2, but r²SCAN+rVV10 has a magnetic state that is 20 meV an atom lower, which isn't used.", "method": "Plane-wave PAW DFT in our DFT code. rev-vdW-DF2 made the structures and vibrations, from starts that learned potentials proposed, and r²SCAN+rVV10, optB88-vdW and RPBE are single points on those structures. optB88-vdW is close kin to rev-vdW-DF2, so their agreement shows little, and RPBE has no dispersion, so it binds large fragments too weakly. A star marks what is adsorbed. Each fragment is alone in its cell on a clean face, where a film that grows is crowded and rough. Energies are electronic, with no zero-point energy unless they say so. The slab is Co64Si64, with its lowest 64 atoms held, in a cell of 1.56 nm² by 25 Å, with a dipole correction. Its k-mesh is 2×2 shifted for structures and 2×2 shifted for energies, which are extrapolated from a Gaussian smearing of 0.2 eV. Each energy had a search for lower electronic states. rev-vdW-DF2's also tested for a magnet, and the other methods have spin only where it found one. Wavenumbers are with the slab held still, so by the reduced mass the stretch of a bond to one of its atoms is too low, by up to about half where that atom is much the lighter. Reactants and products are each at their lowest found, and apart, from runs that aren't among those timed here. Atoms count as bonded within 1.22 times the sum of their covalent radii plus 0.1 Å, and hollows of different stacking aren't told apart.", "search": "The learned potential PET-MAD began 18 scans and 40 guesses with the bonds half made, and refined the lowest, which it also tried at 24 other places. Another learned potential climbed from 32 copies of the lowest tops. DFT tried 3 of the lowest paths, and a lower one may exist. Moves between sites and conformers are taken to be faster than the step. One calculator jumped between all these structures, which is the likely cause of any warning on its trajectory's energy.", "known_errors": ["Against 15 barriers of small molecules on Ru, Rh, Ir and NiAl, derived from measurements (three are those of functionals that match molecular beams, one of them RPBE), the mean absolute error was 0.41 eV (46% of the mean size) in rev-vdW-DF2, 0.50 (55%) in r²SCAN+rVV10, 0.35 (39%) in optB88-vdW and 0.16 (18%) in RPBE. On average rev-vdW-DF2 put the 7 from the gas 0.56 eV (77%) too low, the 5 splittings on the surface 0.29 eV (31%) too low and the 3 recombinations 0.28 eV (22%) too high. In rev-vdW-DF2, 29 differences between them of over 0.2 eV (0.87 on average) were 58% off, and 86% had the right sign. So rev-vdW-DF2 missed our pass mark (0.2 eV and 25%, with differences under 50% off and 85% right in sign). RPBE met it. Trends between faces are barely tested. No measured case had a halogen, a precursor or a large ligand, or was on Mo or a silicide.", "A random 162 steps were searched again on PET-MAD alone, about three times as hard and from another seed. In rev-vdW-DF2 its top was over 0.1 eV lower (about 14% of a typical barrier) in 24, and that much higher in 11. Only 10 of the lower ones were converged saddles that lead to the products, and those were at most 0.5 eV lower.", "As a test of the program alone, VASP made r²SCAN+rVV10 single points on the same structures for 1099 steps of smaller fragments without spin. Its barriers differed from our DFT code's by a mean 0.004 eV (0.6% of their mean size), and by at most 0.03."], "outcome": "The top is a saddle that was converged on DFT's forces, with a negative curvature along its mode. DFT relaxations from its two sides gave the structures before and after it. Those could stop at 0.05 eV/Å, so either may be a shelf and no true minimum.", "top_above_the_reactants_eV": {"rev-vdW-DF2": 0.35, "r²SCAN+rVV10": 0.4, "optB88-vdW": 0.33, "RPBE": 0.28, "range": "0.12 eV, 35% of their mean size (0.07 eV without RPBE)"}, "reaction_energy_eV": {"rev-vdW-DF2": -1.11, "r²SCAN+rVV10": -1.2, "optB88-vdW": -0.99, "RPBE": -1.38, "range": "0.39 eV, 33% of their mean size (0.21 eV without RPBE)", "signs": "agree"}, "rates": {"about": "By transition-state theory, at kT/h over the highest in free energy of the top and the two sides, with no tunnelling, diffusion or count of equivalent paths. Where two fragments meet, a constant is per site, and is to be multiplied by both coverages. The adsorbate's atoms vibrate harmonically on a rigid slab, with imaginary modes and those under 50 cm⁻¹ raised to that, which understates the entropy of what is loosely bound.", "°C": [200, 300, 400], "forward": {"rev-vdW-DF2_zero_point_change_to_the_top_eV": -0.03, "rev-vdW-DF2_prefactor_over_the_top_at_300_°C_per_s": "1.1e+13", "log10_rate_constant_per_s": {"rev-vdW-DF2": [9.6, 10.2, 10.7], "r²SCAN+rVV10": [9.1, 9.8, 10.3], "optB88-vdW": [9.8, 10.4, 10.8], "RPBE": [10.4, 10.9, 11.2], "range": [1.3, 1.1, 0.9], "range_without_RPBE": [0.7, 0.6, 0.5]}}, "backward": {"rev-vdW-DF2_zero_point_change_to_the_top_eV": -0.01, "rev-vdW-DF2_prefactor_over_the_top_at_300_°C_per_s": "4.5e+11", "log10_rate_constant_per_s": {"rev-vdW-DF2": [-3.8, -1.1, 0.8], "r²SCAN+rVV10": [-5.2, -2.3, -0.2], "optB88-vdW": [-2.2, 0.2, 1.9], "RPBE": [-5.8, -2.8, -0.7], "range": [3.6, 3.0, 2.6], "range_without_RPBE": [3.0, 2.5, 2.1]}}}, "in_rev-vdW-DF2": {"apart": {"SiI2N(C(CH3)(NCH(CH3)2))(CH(CH3)2)*": "N to 1 Co; N to 1 Si; Si to 1 Co and 1 Si; I to 1 Co", "iPr-amd*": "N to 1 Co; N to 1 Si", "SiI2*": "I to 1 Co; Si to 2 Co and 2 Si; I to 1 Co and 1 Si"}, "along_the_path": {"before": {"eV_against_the_top_on_the_structures_mesh": -0.34, "parting_N17–Si28_Å": 1.95, "bonded": "N to 1 Co; N to 1 Si; Si to 1 Co and 1 Si; I to 1 Co"}, "top": {"eV_against_the_top_on_the_structures_mesh": 0.0, "parting_N17–Si28_Å": 3.03, "bonded": "N to 1 Co; N to 1 Si; Si to 1 Co and 1 Si; I to 1 Co"}, "after": {"eV_against_the_top_on_the_structures_mesh": -0.01, "parting_N17–Si28_Å": 3.33, "bonded": "N to 1 Co; N to 1 Si; Si to 1 Co and 1 Si; I to 1 Co"}}, "at_the_top": {"bonds_to_the_slab_Å": {"N6–Co(s)": [1.98], "N17–Si(s)": [1.88], "Si28–Co(s)": [2.12], "Si28–Si(s)": [2.65], "I29–Co(s)": [2.61]}, "own_bonds_Å": {"C1–C5": 1.51, "C5–N6": 1.3, "N6–C7": 1.49, "C7–C9": 1.53, "C7–C13": 1.53, "C5–N17": 1.4, "N17–C18": 1.51, "C18–C20": 1.54, "C18–C24": 1.53, "Si28–I29": 2.7, "Si28–I30": 2.52}, "bader_charge_e": -0.62, "bader_charges_e": {"C1": 0.02, "C5": 0.97, "N6": -1.1, "C7": 0.31, "C9": 0.01, "C13": 0.02, "N17": -1.33, "C18": 0.31, "C20": 0.02, "C24": 0.0, "Si28": 0.79, "I29": -0.28, "I30": -0.43}, "work_function_eV": {"clean": 4.79, "with_it": 4.2}, "d_band_centre_of_the_bonded_atoms_when_clean_eV": -1.05, "largest_move_of_a_slab_atom_Å": 0.3, "wavenumbers_cm-1": "30i 31 33 55 60 71 75 94 96 102 112 119 131 154 170 176 195 202 210 221 242 243 272 332 343 365 382 396 416 423 455 507 565 594 701 778 800 859 886 893 901 911 932 961 998 1011 1083 1096 1106 1121 1132 1150 1224 1276 1313 1330 1336 1341 1350 1354 1363 1365 1407 1413 1419 1423 1426 1437 1443 1447 1455 1467 1540 2849 2918 2929 2937 2947 2958 2966 2971 2987 2999 3003 3010 3012 3027 3029 3034 3121", "structure_Å": "C1 0.00 0.00 4.05; H2 0.14 -1.00 4.47; H3 1.00 0.44 3.93; H4 -0.55 0.62 4.76; C5 -0.64 -0.07 2.68; N6 -0.97 0.98 1.99; C7 -0.98 2.35 2.57; H8 -1.19 2.99 1.70; C9 0.33 2.88 3.16; H10 1.19 2.58 2.54; H11 0.51 2.56 4.20; H12 0.29 3.98 3.15; C13 -2.19 2.53 3.49; H14 -2.11 1.94 4.42; H15 -2.27 3.59 3.78; H16 -3.12 2.25 2.97; N17 -0.78 -1.34 2.11; C18 -1.87 -2.17 2.77; H19 -1.93 -3.06 2.12; C20 -1.58 -2.63 4.20; H21 -0.56 -2.98 4.36; H22 -1.80 -1.84 4.93; H23 -2.26 -3.47 4.43; C24 -3.23 -1.48 2.77; H25 -3.60 -1.28 1.74; H26 -3.20 -0.50 3.29; H27 -3.97 -2.11 3.28; Si28 1.55 -3.27 1.93; I29 -0.19 -5.28 2.43; I30 2.71 -3.12 4.15; Co(s) -1.34 0.82 0.05; Si(s) -0.44 -1.37 0.27; Si(s) 2.86 -4.55 0.01; Co(s) 1.78 -2.44 -0.01; Co(s) -1.24 -5.49 0.05"}}, "notes": ["Whatever has over nine atoms other than H is in a wider cell than the rest. Each energy is taken against its own cell's clean slab."], "run_times": ["a search for a fragment's poses with the learned potential PET-MAD (158 atoms): 2,055 s on 16 vCPUs (AMD EPYC).", "a search for a step's saddles with the learned potential PET-MAD (158 atoms): 3,713 s on 16 vCPUs (AMD EPYC).", "rev-vdW-DF2 search for a saddle and its ends in our DFT code, with the learned potential PET-MAD choosing the steps, 2 runs (158 atoms): 712 to 1,284 s each on 16 vCPUs (AMD EPYC, Intel Xeon).", "rev-vdW-DF2 relaxation of a slab in our DFT code (128 atoms): 64 s on 16 vCPUs (AMD EPYC).", "rev-vdW-DF2 single point on a slab in our DFT code, with a search for lower electronic states, 3 runs (128 to 158 atoms): 55 to 2,331 s each on 16 vCPUs (AMD EPYC).", "r²SCAN+rVV10 single point on a slab in our DFT code, with a search for lower electronic states, 2 runs (128 to 158 atoms): 196 to 329 s each on 16 vCPUs (AMD EPYC, Intel Xeon).", "optB88-vdW single point on a slab in our DFT code, with a search for lower electronic states, 2 runs (128 to 158 atoms): 61 to 63 s each on 16 vCPUs (AMD EPYC, Intel Xeon).", "RPBE single point on a slab in our DFT code, with a search for lower electronic states, 2 runs (128 to 158 atoms): 42 to 44 s each on 16 vCPUs (AMD EPYC).", "searches for saddles and their ends with a learned potential, and not DFT (158 atoms): 43 s on one shared H100.", "rev-vdW-DF2 force constants of an adsorbate by finite differences in our DFT code, 5 runs (158 atoms): 1,303 to 3,951 s each on 16 vCPUs (AMD EPYC, Intel Xeon)."]}